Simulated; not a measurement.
{"formula": "CaMoO4", "space_group": "I4_1/a", "property": "an insulator's gap by self-consistent GW, with excitons in the screening", "method": {"name": "QSGW with the vertex, starting from the crystal as relaxed in r²SCAN", "program": "VASP 6.6.1; our DFT code", "as_run": ["QSGW with the vertex, by VASP on top of our DFT code's G₀W₀, on the structure that r²SCAN relaxed in our DFT code, without spin–orbit coupling or phonons. Starting from HSE06, the levels and orbitals are iterated in both G and the screening, first plainly and then with the attraction between electrons and holes in the screening."], "by_quantity": ["band gap, least direct gap: QSGW with the vertex"], "in_general": "Quasiparticle self-consistent GW, with a vertex that adds the attraction between electrons and holes to its screening, and so removes most of plain QSGW's excess. A like method missed measured gaps by 0.3 eV on average over 101 crystals (Großmann and colleagues, 2025). Spin–orbit coupling and phonons, which both narrow gaps, are left out. Our DFT code calculates the first step and VASP the further cycles. Our own scripts extrapolate the first step in plane waves and k-points, add the cycles' change, corrected for their coarse mesh, and interpolate onto denser bands.", "caveats": ["The vertex's step is from 16 k-points, with 38 filled bands and 16 empty ones. The numerical error is about ±0.40 eV, its largest part from the vertex's bands and cycles."]}, "notes": ["QSGW with the vertex, by VASP on top of our DFT code's G₀W₀, on the structure that r²SCAN relaxed in our DFT code, without spin–orbit coupling or phonons. Starting from HSE06, the levels and orbitals are iterated in both G and the screening, first plainly and then with the attraction between electrons and holes in the screening.", "The attraction between electrons and holes makes the electrons screen more strongly, and that is what narrows the gap."], "caution": "Some of these results are doubtful; see the notes after them.", "structure": {"origin_choice": 2, "cell": {"a": 5.226, "c": 11.383}, "sites": [["Ca", "4a", 0, 0.25, 0.125], ["Mo", "4b", 0, 0.25, 0.625], ["O", "16f", 0.1506, 0.0075, 0.7097]], "relaxed_in": "r²SCAN", "starting_structure": "a measured one from the Crystallography Open Database"}, "values": {"band_gap_by_QSGW_with_the_vertex_in_eV": 6.54, "least_direct_gap_by_QSGW_with_the_vertex_in_eV": 6.54}, "notes_on_the_results": {"notes": ["Band gap by QSGW with the vertex: 6.54 eV, direct, at Γ. Other k-points, in another valley or along a flat band, lie so near an edge in energy that whether the gap is direct is too close to tell.", "Between the two edge states HSE06 gives a gap of 4.88 eV, one step of GW from it gives 6.07, QSGW gives 6.82 and QSGW with the vertex gives 6.54."], "on_the_method": {"uncertainty_of_the_calculation": {"band gap": "0.4 eV"}}}, "run_times": {"this_calculation": ["Our DFT code, G₀W₀@HSE06 quasiparticle energies with their ground state, 2 runs (12 atoms, 401 bands, 100 eV screening cutoff): 3.7 min (16 k-points) and 7.5 min (32 k-points) on 4 vCPUs (Intel Xeon).", "Our DFT code, G₀W₀@r²SCAN quasiparticle energies with their ground state, 3 runs (12 atoms, 2×2×2 k-mesh): from 36 s (401 bands, 100 eV screening cutoff) to 3.5 min (796 bands, 165 eV screening cutoff) on 4 vCPUs (Intel Xeon), summing to 5.5 min.", "Our DFT code, G₀W₀@r²SCAN quasiparticle energies with their ground state (12 atoms, 2×2×2 k-mesh, 1,528 bands, 260 eV screening cutoff): 4.6 min on 16 vCPUs (Intel Xeon).", "Our DFT code, r²SCAN single point with band energies (12 atoms, 75 k-points, bands at 4 k-points): 4 s on 4 vCPUs (Intel Xeon)."]}}